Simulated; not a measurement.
{"formula": "Tl2SrV2O7", "space_group": "R32", "property": "spin–orbit splittings at the band edges", "method": {"name": "r²SCAN with spin–orbit coupling", "program": "dft", "known_error": "In our tests on 11 semiconductors with no atom heavier than tellurium, r²SCAN's split-off energies were typically 5% under the measured ones (in Carrier and Wei, arXiv:cond-mat/0403409), while its gaps are usually too narrow, and its spin splittings have had only one test against measurement (Sakano et al., arXiv:1205.3005)."}, "notes": ["The bands, and so the gap, were made self-consistent with spin–orbit coupling, with no atom moved.", "Coordinates of k are in the reciprocal axes of the conventional cell.", "The remaining notes are on the crystal's structure and ground state.", "In our tests on thirteen oxides of pentavalent V, the gap in r²SCAN was from 13% narrower than the measured one to 30% wider, and more often wider."], "values": {"r²SCAN_gap_without_the_coupling_eV": 2.68, "r²SCAN_gap_with_the_coupling_eV": 2.63, "valence_top_at": "Γ", "conduction_bottom_at": "near k = (0.44, 0, 0.61)", "valence_spin_splitting_meV": 0, "valence_spin_splitting_coefficient_α_eV_Å": "under 0.05", "conduction_spin_splitting_meV": 15, "conduction_spin_splitting_coefficient_α_eV_Å": 0.1}, "structure": {"cell": {"a": 5.689, "c": 23.204}, "sites": [["Tl", "6c", 0, 0, 0.202], ["Sr", "3a", 0, 0, 0], ["V", "6c", 0, 0, 0.4222], ["O", "3b", 0, 0, 0.5], ["O", "18f", 0.0136, 0.289, 0.5998]], "relaxed_in": "r²SCAN", "starting_structure": "a calculated one from the Alexandria database"}, "ground_state": {"method": "r²SCAN", "program": "dft", "energy_above_hull_meV_per_atom": 40, "magnetic_order": "none"}, "notes_on_the_results": {"notes": ["Without the coupling, neither edge is a threefold level that lies clear of the other bands, so no split-off energy is given.", "Spins at the valence edge: the band's two branches lie within 1 meV of each other. Near Γ they have no splitting that is linear in k, or one with a coefficient under 0.05 eV Å.", "Spins at the conduction edge: the band's two branches lie 15 meV apart. The edge lies 0.077 Å⁻¹ from the zone-boundary point k = (0.5, 0, 0.5), where time reversal makes them meet, and 2.4 meV lower than the band there. Near that point they part by 2αk, with a linear coefficient α of 0.10 eV Å roughly along [2 1 0] and next to nothing across it. The spins keep mostly to one axis, roughly along [3 1 −1]. Their component along it makes up 99% of their squared length, with each direction of k weighted by its splitting squared. The points that are equivalent to it, or nearly, have other axes, and over them all the share is 39%. Rashba's pattern makes up 11% of the spins' squared length, with the same weights."]}, "run_times": {"this_property": ["r²SCAN+SOC single point with band energies (12 atoms, 49 k-points, with a search for the band edges over many further k-points): 27 s on 16 vCPUs (Intel Xeon)."]}}